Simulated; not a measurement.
{"formula": "MgSiAsP", "space_group": "I2_12_12_1", "property": "point defect", "of": {"defect": "Mg vacancy"}, "method": {"name": "DD-RSH-CAM supercell at one k-point, with the atoms held where r²SCAN left them after a search in PBEsol, and corrected for its size", "program": "VASP 6.6.1, with our DFT code for the band gap and the permittivities, and pydefect 0.10.1 for the correction"}, "notes": ["Charges from +2 to −2 were calculated, in a supercell of 48 atoms whose images lie 10.6 Å apart. There, at one mean-value k-point, away from Γ, VASP relaxed 31 defect structures with PBEsol, and then, with r²SCAN, the best at each charge that the defect held. A relaxation stops, often at its first step in the second functional, once it is predicted to gain under 4 meV more in the first or 8 meV in the second, and that gain is counted. One that runs out of steps may have up to 50 meV left. The size correction (after Kumagai and Oba) uses a static permittivity of 10.3 to 10.7 by axis.", "The remaining notes are on the crystal's structure and ground state.", "The gap in r²SCAN is typically 20 to 30% too narrow, by our tests."], "caution": "Some of these results are doubtful; see the notes after them.", "structure": {"cell": {"a": 5.78, "b": 5.853, "c": 10.44}, "sites": [["Mg", "4c", 0, 0.25, 0.1172], ["Si", "4c", 0, 0.25, 0.621], ["As", "4a", 0.2838, 0, 0.25], ["P", "4b", 0.25, 0.5452, 0]], "relaxed_in": "r²SCAN", "starting_structure": "a calculated one, made by putting other elements into a structure from the Materials Project or the Crystallography Open Database and relaxing it with the learned potential PET-OMat"}, "values": {"stable_charges": null, "transition_levels": null}, "ground_state": {"method": "r²SCAN", "program": "our DFT code", "energy_above_hull_meV_per_atom": 5, "magnetic_order": "none"}, "notes_on_the_results": {"notes": ["VASP then ran DD-RSH-CAM on five of the defect's structures and on the perfect cell, with the atoms held. Those are the states that were stable in r²SCAN or might become so, and the hybrid hasn't tested any other charge. The valence-band top is the perfect cell's highest level, moved by r²SCAN's step from its k-point to the true top, and the gap of 2.0 eV is DD-RSH-CAM's by our DFT code. DD-RSH-CAM's share of exact exchange falls from 100% at short range to 12% at long range, which is the inverse of the crystal's electronic permittivity, and is half way between at 0.4 Å.", "Its levels in DD-RSH-CAM aren't settled, since at a charge of −1 a carrier has a wide orbital, which in so small a cell gains up to 0.2 eV too much by exchange with itself.", "Counting from the valence-band top, the study from r²SCAN's energies, in HSE06's gap of 1.9 eV, has (+2/+1) at 0.17 eV; (+1/0) at 0.41 eV; (0/−1) at 0.63 eV; (−1/−2) at 0.70 eV. That puts (+2/+1) 1.72 eV, (+1/0) 1.48 eV, (0/−1) 1.26 eV and (−1/−2) 1.20 eV below HSE06's conduction-band bottom.", "These further numbers aren't settled. By DD-RSH-CAM's own states, at +2, +1, 0, −1 and −2, (+2/+1) lies 0.28 eV above the valence-band top, (+1/0) lies 0.46 eV above the valence-band top, (0/−1) lies 0.58 eV above the valence-band top and (−1/−2) lies 0.96 eV above the valence-band top. The energy of so spread a hole depends on the cell. At its one k-point, the perfect crystal's highest filled level lies 0.20 eV below the valence-band top, and the hole gains up to 0.22 eV by exchange with itself."], "on_the_method": {"known_error": "This sort of defect wasn't checked systematically, but donors' levels deeper than 0.1 eV were 0.4 eV from measured ones on average, and anion vacancies' 0.2 eV."}}, "run_times": {"this_property": ["Our DFT code, r²SCAN DFPT permittivity and Born charges with their ground state (8 atoms, 96 k-points, further k-points of its own for the field's response): 24 s on 16 vCPUs (AMD EPYC).", "Our DFT code, RPA@r²SCAN dielectric matrix at one q-point with its ground state (8 atoms, 4 k-points, 737 empty bands, 150 eV screening cutoff): 13 s on 16 vCPUs (Intel Xeon).", "Our DFT code, DD-RSH-CAM single point (8 atoms, 4×4×4 k-mesh): 59 s on 16 vCPUs (Intel Xeon Platinum 8124M).", "Our DFT code, DD-RSH-CAM's screened stand-in single point with band energies (8 atoms, 4×4×4 k-mesh, bands at 3 k-points): 63 s on 16 vCPUs (Intel Xeon).", "Our DFT code, r²SCAN single point (8 atoms, 72 k-points): 10 s on 4 vCPUs (AMD EPYC).", "Our DFT code, HSE06 single point with band energies (8 atoms, 4×4×4 k-mesh, bands at 3 k-points): 42 s on 16 vCPUs (AMD EPYC).", "Our DFT code, r²SCAN single point with band energies (8 atoms, 5×5×5 k-mesh, bands at 4 k-points): 11 s on 4 vCPUs (AMD EPYC).", "Our DFT code, r²SCAN DFPT Γ-point phonons, permittivity and Born charges with their ground state (8 atoms, 96 k-points, further k-points of its own for the field's response): 31 s on 16 vCPUs (AMD EPYC).", "pydefect, finite-size charge corrections, 32 runs: 2 to 3 s each on 4 vCPUs (AMD EPYC), summing to 73 s.", "Its runs, timed or not, include those on the perfect crystal, and the semilocal search for the defect's structures."]}}